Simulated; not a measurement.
{"formula": "Li3CuP3", "space_group": "C2/m", "property": "relaxed structure and formation energy", "method": {"name": "r²SCAN", "program": "dft", "known_error": "On compounds other than oxides and halides in our tests, it missed measured formation enthalpies by 0.06 eV per atom and volumes by 1.6% on average. Its competing phases and elements may have used any of our builds. Put on one zero, their energies agreed within 0.13 meV per atom in nine of ten, but about one magnetic run in fifty ended in another state."}, "notes": ["A learned potential took the relaxation's first steps, and DFT finished it. No distortion of lower symmetry was looked for, except any that an order of spins or orbitals brings, so the crystal may be unstable against one.", "The hull is built from a list of measured and predicted phases of these elements, in the same method. Most of those were relaxed by a learned potential and then loosely by DFT, which in a few left the potential's cell as it was.", "In our tests the cohesive energies of 22 transition metals missed by 0.4 eV per atom on average, and a compound carries its elements' errors in proportion.", "The states at the Fermi level are averaged over about 0.1 eV.", "A label such as Li1 counts that element's sites, in the structure's order.", "The formation energy is relative to bcc Li, fcc Cu and black P (measured enthalpies usually start from red P or else from white P, which lies higher).", "Our list of phases has no other structure of this formula, so none was compared."], "values": {"formation_energy_eV_per_atom": -0.565, "energy_above_hull_meV_per_atom": 10, "cohesive_energy_eV_per_atom": 3.25, "band_gap_eV": 0.0, "states_at_fermi_level_per_eV_per_atom": 0.18, "unenhanced_sommerfeld_coefficient_mJ_per_K2_per_mol_of_atoms": 0.42, "density_g_per_cm3": 2.82, "volume_Å3_per_atom": 14.92, "magnetic_order": "none", "dimensions_of_bonding": 3, "is_polar": false, "nearest_neighbours_Å": {"P–P": 2.15, "Cu–P": 2.3, "Li–P": 2.56}, "neighbours": {"Li1": "6 P (2 at 2.62, 2 at 2.74 and 2 at 2.81 Å) and 4 Cu (2 at 2.80 and 2 at 2.82 Å) [1 more P at 3.21 Å]", "Li2": "7 P (2 at 2.65, 3 at 2.74 and 2 at 2.81 Å)", "Li3": "6 P at 2.56 to 2.79 Å and 2 Cu at 2.94 Å", "Cu": "4 P (2 at 2.30, 1 at 2.32 and 1 at 2.39 Å), 6 Li (2 at 2.80, 2 at 2.82 and 2 at 2.94 Å) and 2 Cu at 2.94 Å", "P1": "1 P at 2.15 Å, 3 Cu (2 at 2.30 and 1 at 2.39 Å) and 5 Li (1 at 2.56, 2 at 2.74 and 2 at 2.81 Å)", "P2": "2 P at 2.19 and 2.20 Å (104° apart) and 7 Li (2 at 2.64, 3 at 2.74 and 2 at 2.81 Å)", "P3": "1 P at 2.19 Å, 1 Cu at 2.32 Å (P–P–Cu 110°) and 7 Li at 2.62 to 2.79 Å"}, "shortest_distances_of_other_pairs_Å": {"Li–Li": 3.07}, "lowest_mixture_of_other_formulas": [{"formula": "Li5Cu4P6", "space_group": "Immm", "share_of_atoms": 0.536, "formation_energy_eV_per_atom": -0.519, "structure_is_from": "the Materials Project"}, {"formula": "LiP", "space_group": "P2_1/c", "share_of_atoms": 0.393, "formation_energy_eV_per_atom": -0.612, "structure_is_from": "the Materials Project"}, {"formula": "Li3P", "space_group": "P6_3/mmc", "share_of_atoms": 0.071, "formation_energy_eV_per_atom": -0.799, "structure_is_from": "the Materials Project"}], "energy_above_that_mixture_meV_per_atom": 10}, "structure": {"cell": {"a": 9.493, "b": 3.928, "c": 12.04, "beta": 111.51}, "sites": [["Li", "4i", 0.018, 0, 0.3693], ["Li", "4i", 0.1013, 0, 0.9166], ["Li", "4i", 0.2412, 0, 0.2256], ["Cu", "4i", 0.2557, 0, 0.5923], ["P", "4i", 0.3797, 0, 0.452], ["P", "4i", 0.3927, 0, 0.9226], ["P", "4i", 0.4644, 0, 0.769]], "relaxed_in": "r²SCAN", "before_relaxation": {"source": "a guess, made by putting other elements into another crystal's structure, and relaxing or resizing it with learned potentials", "space_group": "C2/m", "cell": {"a": 9.414, "b": 3.914, "c": 12.142, "beta": 110.89}, "sites": [["Li", "4i", 0.0212, 0, 0.3728], ["Li", "4i", 0.102, 0, 0.9151], ["Li", "4i", 0.2392, 0, 0.2289], ["Cu", "4i", 0.2578, 0, 0.5966], ["P", "4i", 0.378, 0, 0.4556], ["P", "4i", 0.3931, 0, 0.9228], ["P", "4i", 0.4663, 0, 0.7709]]}}, "notes_on_the_results": {"notes": ["Through its 6 P, Li1 shares faces with 3 Li, edges with 6 Li and 4 Cu, and corners with 6 Li (Li–P–Li 136 to 149°) and 6 Cu. Through its 7 P, Li2 shares faces with 4 Li, edges with 10 Li, and corners with 8 Li and 2 Cu. Through its 6 P, Li3 shares a face with 1 Li, edges with 10 Li and 2 Cu, and corners with 10 Li (Li–P–Li 135 to 153°) and 2 Cu. Through its 4 P, Cu shares edges with 6 Li and 2 Cu, and corners with 10 Li and 2 Cu (Cu–P–Cu 117°).", "The relaxed crystal is itself among the listed phases, one built by analogy with a form of Li₃CuAs₃.", "No moments survive from a start with parallel spins."]}, "run_times": {"relaxation_and_ground_state": ["The learned potential PET-MAD, first guess at the structure, which DFT may not use (14 atoms): 13 s on 4 vCPUs (AMD EPYC).", "r²SCAN single point, 2 runs (14 atoms): 11 s (144 k-points, light settings) and 15 s (48 k-points, spin-polarised) on 4 vCPUs (Intel Xeon).", "r²SCAN single point, 2 runs (14 atoms): 11 s (144 k-points, spin-polarised, light settings) and 14 s (432 k-points) on 16 vCPUs (Intel Xeon).", "r²SCAN relaxation (14 atoms, 225 k-points, 6 steps): 22 s on 16 vCPUs (Intel Xeon).", "r²SCAN single point with band energies (14 atoms, 240 k-points, bands at 294 k-points): 14 s on 16 vCPUs (Intel Xeon).", "Together these used 19 vCPU-minutes."]}}